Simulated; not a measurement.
{"formula": "AgInCl5", "space_group": "C2/c", "property": "effective masses", "method": {"name": "r²SCAN+rVV10 without spin–orbit coupling or phonons, as the bare bands' conductivity masses, averaged over each edge's carriers at 300 K", "program": "The DFT code and BoltzTraP2 26.3.1"}, "notes": ["A carrier's mass is the harmonic mean over directions.", "The distance to the next band is the least at one k-point, among the states within 0.1 eV of the edge.", "Spin–orbit coupling on its heavy atoms can change the masses markedly.", "The moments are held in their order, which a real crystal may have lost at 300 K. Another order, even of nearly the same energy, can halve or double a heavy mass.", "Coordinates of k are in the reciprocal axes of the conventional cell.", "The remaining notes are on the crystal's structure and ground state.", "Without a U, the gap in r²SCAN+rVV10 of a compound with moments on an open d shell can be several times too narrow.", "r²SCAN+rVV10 can choose the wrong magnetic order, or give one to a crystal that really has none."], "caution": "Some of these results are doubtful; see the notes after them.", "values": {"electron_mass_mₑ": 14, "electron_masses_by_direction_mₑ": {"at 12° from c": 10, "along b": 11, "at 12° from the normal to the bc plane": 34}, "electron_mass_within_layers_mₑ": 16, "electron_density_of_states_mass_mₑ": 8.5, "effective_density_of_conduction_states_at_300_K_per_cm3": 6.2e+20, "conduction_bottom_at": "zone-boundary point k = (0, 1, 0.5)", "distance_to_the_next_conduction_band_of_its_spin_eV": 2.81, "hole_mass_mₑ": 12, "hole_masses_by_direction_mₑ": {"along b": 6.1, "at 14° from [10−1]": 18, "at 7° from [101]": 27}, "hole_mass_within_layers_mₑ": 22, "hole_density_of_states_mass_mₑ": 10, "effective_density_of_valence_states_at_300_K_per_cm3": 8.1e+20, "valence_top_at": "zone-boundary point k = (0, 0, 0.5)", "distance_to_the_next_valence_band_of_its_spin_eV": 0.47}, "structure": {"cell": {"a": 6.891, "b": 12.016, "c": 9.599, "beta": 114.37}, "sites": [["Ag", "4e", 0, 0.2251, 0.25], ["In", "4c", 0.25, 0.25, 0], ["Cl", "4e", 0, 0.8399, 0.25], ["Cl", "8f", -0.0344, 0.3578, 0.0463], ["Cl", "8f", 0.1685, 0.0932, 0.1384]], "relaxed_in": "r²SCAN+rVV10", "starting_structure": "a calculated one from the Alexandria database"}, "ground_state": {"method": "r²SCAN+rVV10", "program": "dft", "energy_above_hull_meV_per_atom": 61, "magnetic_order": "antiferromagnetic"}, "notes_on_the_results": {"notes": ["HSE06 puts the valence top at Γ, so the holes' masses may differ from these.", "The gap of these bands, 0.58 eV, is well under HSE06's, 1.55, so their edges may be other states than the real ones, or have other shapes."], "on_the_method": {"known_error": "We have no test on magnets or on bands as narrow as its electrons' and holes', whose masses depend strongly on the functional, and whose real carriers often hop as small polarons."}}, "run_times": {"this_property": ["r²SCAN+rVV10 single point with band energies, 4 runs (14 atoms, 120 k-points, spin-polarised): from 37 s (bands at 55 k-points) to 2.1 min (bands at 320 k-points) on 16 vCPUs, summing to 4.8 min.", "BoltzTraP2, band interpolation and Boltzmann transport (14 atoms, 4 bands, 159 irreducible k-points): 2 s on 4 vCPUs (AMD EPYC).", "Together these used 76 vCPU-minutes."]}}